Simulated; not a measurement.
{"formula": "Pb3(B3O7)(NO3)", "space_group": "Pnma", "property": "relaxed structure and ground state", "method": {"name": "LDA", "program": "dft", "in_general": "The crystal is relaxed with density functional theory in a plane-wave PAW code, using LDA, the local density approximation, with spin. DFT starts from a learned potential's guess (PET-MAD or PET-OMat) where that lies near the starting structure, and from the starting structure too where the guess goes far. A few collinear magnetic orders are tried wherever a moment survives, and the relaxation keeps the starting symmetry unless such an order lowers it. All this is at 0 K, for perfectly ordered crystals, without zero-point energy, spin–orbit coupling, a Hubbard U or long-range dispersion forces.", "caveats": ["Spin–orbit coupling, which is left out, may narrow this gap. In our tests on 186 insulators with lead, pooled over methods from PBE and r²SCAN to hybrids and G₀W₀, it took 0.3 eV off the gap in the median, and up to 1.4.", "Its PAW files were made for PBE, and in tests two programs' LDA formation energies typically differed by 0.01 eV per atom, and by 0.02 in oxides."]}, "structure": {"cell": {"a": 10.141, "b": 7.946, "c": 10.793}, "sites": [["Pb", "4c", 0.2309, 0.25, 0.0311], ["Pb", "8d", 0.0738, 0.5201, 0.7737], ["B", "4c", 0.162, 0.25, 0.2977], ["B", "8d", 0.1196, 0.0981, 0.4943], ["N", "4c", 0.3846, 0.25, 0.5834], ["O", "4c", 0.0594, 0.25, 0.2022], ["O", "4c", 0.1035, 0.25, 0.5557], ["O", "4c", 0.2894, 0.25, 0.2366], ["O", "4c", 0.3761, 0.25, 0.6982], ["O", "8d", 0.1083, 0.6134, 0.0259], ["O", "8d", 0.1164, 0.5454, 0.5618], ["O", "8d", 0.1491, 0.0956, 0.371]], "relaxed_in": "LDA", "starting_structure": "a measured one from the Crystallography Open Database", "before_relaxation": {"space_group": "Pnma", "cell": {"a": 10.348, "b": 7.891, "c": 11.212}, "sites": [["Pb", "4c", 0.2237, 0.25, 0.0362], ["Pb", "8d", 0.0867, 0.5191, 0.7647], ["B", "4c", 0.1539, 0.25, 0.3043], ["B", "8d", 0.1232, 0.0974, 0.4963], ["N", "4c", 0.3838, 0.25, 0.5942], ["O", "4c", 0.0437, 0.25, 0.2223], ["O", "4c", 0.1002, 0.25, 0.5538], ["O", "4c", 0.2734, 0.25, 0.2332], ["O", "4c", 0.3616, 0.25, 0.7012], ["O", "8d", 0.1024, 0.6151, 0.0377], ["O", "8d", 0.1209, 0.5484, 0.561], ["O", "8d", 0.1527, 0.0952, 0.3767]]}}, "values": {"volume_Å3_per_atom": 12.79, "density_g_per_cm3": 6.32, "formation_energy_eV_per_atom": -1.883, "band_gap_eV": 2.93, "least_direct_gap_eV": 2.95, "magnetic_order": "none"}, "measured": ["Measured at an unlisted temperature: a = 10.348 Å, b = 7.891 Å and c = 11.212 Å (Song et al., Inorganic Chemistry, 2013; COD 4335616). The relaxed volume is 5.0% smaller. In the measured cell, the relaxed fractional coordinates put every atom within 0.28 Å of its measured place."], "notes_on_the_results": {"notes": ["Relaxed Pb₃(B₃O₇)(NO₃): space group Pnma, 68 atoms in the primitive cell, 12.79 Å³ per atom, 6.32 g/cm³", "Neighbours: Pb1 has 4 O (2 at 2.27, 1 at 2.30 and 1 at 2.54 Å) [PbO₄, all to one side, with angles of 58, 71, 91 and 111°]. Pb2 has 8 O (3 at 2.29 to 2.34 and 5 at 2.81 to 3.06 Å) [1 more O at 3.20 Å]. B1 has 4 O (1 at 1.45, 1 at 1.46 and 2 at 1.47 Å). B2 has 3 O (1 at 1.35, 1 at 1.36 and 1 at 1.39 Å). N has 3 O (1 at 1.24 and 2 at 1.25 Å). O1 and O3 have 1 B at 1.45 to 1.46 Å and 3 Pb at 2.29 to 2.54 Å. O2 has 2 B at 1.39 Å (121° apart). O4 has 1 N at 1.24 Å and 2 Pb at 2.95 Å. O5 has 1 N at 1.25 Å and 1 Pb at 2.84 Å (N–O–Pb 135°). O6 has 1 B at 1.35 Å and 2 Pb at 2.27 and 2.34 Å. O7 has 2 B at 1.36 and 1.47 Å (122° apart) and 1 Pb at 2.81 Å. The shortest Pb–B distance is 2.96 Å, Pb–N 3.27 Å and Pb–Pb 3.65 Å.", "Formation energy: −1.883 eV per atom, from fcc Pb (space group Fm-3m), α-rhombohedral B (space group R-3m), N₂ molecules and O₂ molecules.", "Magnetism: no moments survive from a start with parallel spins.", "Band gap (LDA): 2.93 eV, indirect, from Γ to the zone-boundary point k = (0.5, 0, 0.5). The least direct gap is 2.95 eV, at Γ. Spin–orbit coupling, which is left out, may narrow this gap. In our tests on 186 insulators with lead, pooled over methods from PBE and r²SCAN to hybrids and G₀W₀, it took 0.3 eV off the gap in the median, and up to 1.4. Here k is in the reciprocal axes of the conventional cell."]}, "run_times": {"this_calculation": ["The learned potential PET-MAD, first guess at the structure, which DFT may not use (68 atoms): 22 s on 4 vCPUs (Intel Xeon).", "LDA single point (68 atoms, 12 k-points, spin-polarised): 15 s on 16 vCPUs (AMD EPYC).", "LDA relaxation, 2 runs (68 atoms): 34 s (54 k-points, 2 steps) and 35 s (12 k-points, 11 steps) on 16 vCPUs (Intel Xeon).", "LDA single point with band energies, 2 runs (68 atoms, 3×3×3 k-mesh): 30 s (bands at 18 k-points) and 31 s (bands at 48 k-points) on 16 vCPUs.", "Together these used 40 vCPU-minutes."]}}